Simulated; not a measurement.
{"material": "monolayer BiOI on Ga(010)", "family": "contacts to monolayer semiconductors", "design": {"channel": "BiOI", "contact": "Ga", "face": null}, "system": "monolayer BiOI on Ga(010)", "channel": "BiOI", "contact": "Ga", "contact_structure": "α-gallium", "contact_face": "(010)", "method": "One unstrained sheet on a slab of the contact, relaxed in r²SCAN+rVV10 by our DFT code, with 0.1 eV of Gaussian smearing, from a structure that the learned potential PET-MAD had chosen and relaxed. The Fermi level and the electrostatic potential are from r²SCAN+rVV10 single points in our DFT code. The work of separation is from r²SCAN+rVV10 single points on the whole and its two parts, in our DFT code. The free sheet's HSE06 band edges, from our DFT code, with spin–orbit shifts from HSE06 runs with and without the coupling in our DFT code, are placed by the electrostatic potential at the sheet's innermost atoms. The values are the cells' weighted mean. The contact's top face has distorted and its underside hasn't, so the change in the vacuum level is counted from that top face, with the sheet removed and the contact's atoms left in place. That face's work function is from a single point on each bare slab, in r²SCAN+rVV10 in our DFT code, and wasn't checked against experiment. The check against measurements used spin–orbit shifts from r²SCAN+rVV10 in VASP, and wasn't repeated with the shifts that are used here.", "check_against_measurements": {"summary": "Against published spectra of 18 monolayers on clean conductors (such as those of Bruix et al.), hole barriers were 0.20 eV off (root mean square, and 0.64 at worst), and the change from one channel to another 0.13 eV off, while three monolayer transistors' electron barriers (Xing et al. and Liu et al.) were 0.16 to 0.63 eV under the calculated ones. The change from one contact to another is much less sure: in those spectra it was 0.23 eV off, no better than predicting no change (0.20), and in devices, mostly of thicker flakes that were calculated as one sheet, it was 0.34 eV off against 0.42, a gain that rests on one laboratory's series, with only 5 of 14 large calculated changes measured at half their size or more. One more measured contact gave no result, as its relaxation didn't settle. A later comparison, with one spectrum each of MoSSe, WSSe, PtTe₂, phosphorene, arsenene and PbI₂ (such as that of Sakano et al.), was worse: their hole barriers were 0.38 eV off (0.73 for phosphorene), and a change of channel 0.41 eV, against 0.73 for predicting none. Beyond those, only the dichalcogenides of Mo and W, PtSe₂, InSe and GaSe were compared. The other properties, the metallic compounds and most of the other contacts weren't.", "properties": {"electron barrier": {"bar": "missed, with an error of 0.23 eV in a change of contact in spectra, against 0.20 for predicting no change, though it met the bar in devices and, over all the spectra, for a change of channel", "least_change_taken_as_resolved": "0.45 eV"}, "hole barrier": {"bar": "missed, with an error of 0.23 eV in a change of contact in spectra, against 0.20 for predicting no change, though it met the bar in devices and, over all the spectra, for a change of channel", "least_change_taken_as_resolved": "0.45 eV"}}, "failed": {"a barrier's change between two contacts, against spectra": "an error in a change of 0.23 eV, against a bar of 0.40 and 0.20 for predicting no change, though it beat that against devices"}}, "limits": "This is an ideal, clean and static contact to an undoped sheet, unlike a metal that is evaporated straight onto one. The free sheet's edges are moved rigidly, which leaves out the contact's screening of the gap and the mixing of their states. Barriers read from transistors can be far lower. Only pure Fe, Co and Ni have spin, and no charge density wave is looked for, though a contact's free top layer can relax into one. The sheet can shift one thin slab's work function by up to about 0.3 eV.", "caution": "Some of these results are doubtful; see the notes after them.", "definitions": "The electron barrier is the sheet's conduction edge less the Fermi level, and the hole barrier the Fermi level less its valence edge. The spacing is between the two facing planes of atoms. The work of separation parts the two without letting either relax.", "free_sheet": {"structure": "matlockite type", "lattice_A": [3.984, 3.984], "ionisation_energy_eV": 6.767, "electron_affinity_eV": 4.824}, "values": {"electron_barrier_eV": -0.366, "hole_barrier_eV": 2.309, "work_function_of_slab_underside_eV": 4.889, "work_function_of_bare_top_face_eV": 4.519, "vacuum_level_change_on_adding_sheet_eV": -0.038, "rigid_work_of_separation_J_per_m2": 0.263, "spacing_between_outer_planes_A": 3.494}, "cells": [{"contact_thickness": "6 planes", "contact_strains": [0.0023, -0.0109], "area_A2": 79.38, "weight": 0.5, "values": {"electron_barrier_eV": -0.389, "hole_barrier_eV": 2.332, "work_function_of_slab_underside_eV": 4.847, "work_function_of_bare_top_face_eV": 4.48, "vacuum_level_change_on_adding_sheet_eV": -0.027, "rigid_work_of_separation_J_per_m2": 0.269, "spacing_between_outer_planes_A": 3.462}, "largest_force_eV_per_A": 0.027, "structure_from_learned_potential": {"cell_A": [[3.984, 7.969, 0.0], [-7.969, 3.984, 0.0], [0.0, 0.0, 32.624]], "symbols": ["Bi", "I", "Bi", "O", "O", "I", "Bi", "I", "Bi", "O", "O", "I", "Bi", "I", "Bi", "O", "O", "I", "Bi", "I", "Bi", "O", "O", "I", "Bi", "I", "Bi", "O", "O", "I", "Ga", "Ga", "Ga", "Ga", "Ga", "Ga", "Ga", "Ga", "Ga", "Ga", "Ga", "Ga", "Ga", "Ga", "Ga", "Ga", "Ga", "Ga", "Ga", "Ga", "Ga", "Ga", "Ga", "Ga", "Ga", "Ga", "Ga", "Ga", "Ga", "Ga", "Ga", "Ga", "Ga", "Ga", "Ga", "Ga", "Ga", "Ga", "Ga", "Ga", "Ga", "Ga", "Ga", "Ga", "Ga", "Ga", "Ga", "Ga"], "positions_A": [[-5.851, 8.179, 23.754], [-3.852, 10.17, 25.624], [-3.86, 10.181, 21.317], [-5.842, 10.17, 22.515], [-3.864, 8.182, 22.515], [-5.874, 8.194, 19.266], [-5.841, 12.166, 23.767], [-3.856, 14.153, 25.624], [-3.865, 14.151, 21.313], [-5.842, 14.152, 22.521], [-3.849, 12.164, 22.514], [-5.819, 12.168, 19.377], [-1.857, 4.198, 23.761], [0.128, 6.187, 25.621], [0.125, 6.199, 21.33], [-1.863, 6.186, 22.527], [0.131, 4.195, 22.513], [-1.843, 4.184, 19.393], [-1.87, 8.191, 23.766], [0.128, 10.167, 25.623], [0.133, 10.164, 21.33], [-1.863, 10.179, 22.522], [0.135, 8.182, 22.528], [-1.869, 8.179, 19.488], [-1.86, 12.169, 23.757], [0.132, 14.156, 25.623], [0.133, 14.161, 21.333], [-1.86, 14.16, 22.51], [0.133, 12.164, 22.515], [-1.853, 12.173, 19.354], [-1.997, 6.012, 16.598], [2.199, 3.79, 16.026], [-3.98, 1.847, 16.854], [0.196, -0.217, 15.504], [0.331, 7.209, 16.377], [-3.437, 9.335, 16.587], [-1.943, 3.26, 15.897], [-5.701, 5.192, 16.322], [-3.609, 7.306, 14.721], [-0.082, 4.975, 14.899], [-5.466, 3.013, 14.669], [-2.149, 0.874, 14.838], [-1.371, 8.478, 14.849], [2.279, 6.164, 14.863], [-3.612, 4.77, 14.763], [0.255, 2.341, 14.831], [-0.996, 7.969, 12.437], [2.988, 5.977, 12.437], [-2.988, 3.984, 12.437], [0.996, 1.992, 12.437], [-2.67, 1.335, 12.437], [-6.655, 3.327, 12.437], [-0.678, 5.32, 12.437], [-4.662, 7.312, 12.437], [-2.988, 8.965, 10.962], [0.996, 6.973, 10.962], [-4.981, 4.981, 10.962], [-0.996, 2.988, 10.962], [-4.662, 2.331, 10.962], [-0.678, 0.339, 10.962], [-2.67, 6.316, 10.962], [1.314, 4.324, 10.962], [-3.984, 1.992, 8.543], [0.0, 0.0, 8.543], [-1.992, 5.977, 8.543], [1.992, 3.984, 8.543], [-1.674, 3.327, 8.543], [-5.659, 5.32, 8.543], [0.318, 7.312, 8.543], [-3.666, 9.304, 8.543], [-5.977, 2.988, 7.0], [-1.992, 0.996, 7.0], [-3.984, 6.973, 7.0], [0.0, 4.981, 7.0], [-3.666, 4.324, 7.0], [0.318, 2.331, 7.0], [-1.674, 8.308, 7.0], [2.31, 6.316, 7.0]]}, "structure_after_dft": {"cell_A": [[3.984, 7.969, 0.0], [-7.969, 3.984, 0.0], [0.0, 0.0, 32.624]], "symbols": ["Bi", "I", "Bi", "O", "O", "I", "Bi", "I", "Bi", "O", "O", "I", "Bi", "I", "Bi", "O", "O", "I", "Bi", "I", "Bi", "O", "O", "I", "Bi", "I", "Bi", "O", "O", "I", "Ga", "Ga", "Ga", "Ga", "Ga", "Ga", "Ga", "Ga", "Ga", "Ga", "Ga", "Ga", "Ga", "Ga", "Ga", "Ga", "Ga", "Ga", "Ga", "Ga", "Ga", "Ga", "Ga", "Ga", "Ga", "Ga", "Ga", "Ga", "Ga", "Ga", "Ga", "Ga", "Ga", "Ga", "Ga", "Ga", "Ga", "Ga", "Ga", "Ga", "Ga", "Ga", "Ga", "Ga", "Ga", "Ga", "Ga", "Ga"], "positions_A": [[-5.708, 8.11, 23.935], [-3.71, 10.103, 25.778], [-3.722, 10.112, 21.495], [-5.701, 10.104, 22.708], [-3.724, 8.11, 22.707], [-5.697, 8.113, 19.562], [-5.703, 12.102, 23.935], [-3.713, 14.091, 25.782], [-3.714, 14.084, 21.483], [-5.699, 14.087, 22.704], [-3.706, 12.098, 22.705], [-5.67, 12.104, 19.614], [-1.718, 4.13, 23.929], [0.269, 6.126, 25.776], [0.275, 6.117, 21.5], [-1.72, 6.115, 22.709], [0.274, 4.129, 22.705], [-1.693, 4.11, 19.627], [-1.723, 8.112, 23.93], [0.271, 10.102, 25.776], [0.27, 10.103, 21.504], [-1.72, 10.113, 22.709], [0.279, 8.114, 22.712], [-1.728, 8.099, 19.734], [-1.722, 12.096, 23.934], [0.276, 14.091, 25.778], [0.262, 14.096, 21.499], [-1.718, 14.09, 22.705], [0.27, 12.094, 22.704], [-1.716, 12.091, 19.552], [-2.12, 6.023, 16.756], [2.177, 3.786, 15.353], [-4.045, 1.584, 16.969], [0.269, -0.337, 15.054], [0.368, 6.959, 16.566], [-3.39, 9.225, 16.569], [-2.004, 2.999, 16.048], [-5.682, 5.188, 15.933], [-3.486, 7.12, 14.576], [-0.304, 4.982, 14.804], [-5.323, 2.798, 14.595], [-2.38, 0.766, 14.731], [-1.242, 8.245, 14.792], [2.205, 6.222, 14.756], [-3.449, 4.596, 14.728], [0.101, 2.287, 14.737], [-0.996, 7.969, 12.323], [2.988, 5.977, 12.323], [-2.988, 3.984, 12.323], [0.996, 1.992, 12.323], [-2.67, 1.335, 12.323], [-6.655, 3.327, 12.323], [-0.678, 5.32, 12.323], [-4.662, 7.312, 12.323], [-2.988, 8.965, 10.855], [0.996, 6.973, 10.855], [-4.981, 4.981, 10.855], [-0.996, 2.988, 10.855], [-4.662, 2.331, 10.855], [-0.678, 0.339, 10.855], [-2.67, 6.316, 10.855], [1.314, 4.324, 10.855], [-3.984, 1.992, 8.44], [0.0, 0.0, 8.44], [-1.992, 5.977, 8.44], [1.992, 3.984, 8.44], [-1.674, 3.327, 8.44], [-5.659, 5.32, 8.44], [0.318, 7.312, 8.44], [-3.666, 9.304, 8.44], [-5.977, 2.988, 6.814], [-1.992, 0.996, 6.814], [-3.984, 6.973, 6.814], [0.0, 4.981, 6.814], [-3.666, 4.324, 6.814], [0.318, 2.331, 6.814], [-1.674, 8.308, 6.814], [2.31, 6.316, 6.814]]}}, {"contact_thickness": "8 planes", "contact_strains": [0.0023, -0.0109], "area_A2": 79.38, "weight": 0.5, "values": {"electron_barrier_eV": -0.342, "hole_barrier_eV": 2.285, "work_function_of_slab_underside_eV": 4.932, "work_function_of_bare_top_face_eV": 4.559, "vacuum_level_change_on_adding_sheet_eV": -0.049, "rigid_work_of_separation_J_per_m2": 0.256, "spacing_between_outer_planes_A": 3.526}, "largest_force_eV_per_A": 0.036, "structure_from_learned_potential": {"cell_A": [[3.984, 7.969, 0.0], [-7.969, 3.984, 0.0], [0.0, 0.0, 36.416]], "symbols": ["Bi", "I", "Bi", "O", "O", "I", "Bi", "I", "Bi", "O", "O", "I", "Bi", "I", "Bi", "O", "O", "I", "Bi", "I", "Bi", "O", "O", "I", "Bi", "I", "Bi", "O", "O", "I", "Ga", "Ga", "Ga", "Ga", "Ga", "Ga", "Ga", "Ga", "Ga", "Ga", "Ga", "Ga", "Ga", "Ga", "Ga", "Ga", "Ga", "Ga", "Ga", "Ga", "Ga", "Ga", "Ga", "Ga", "Ga", "Ga", "Ga", "Ga", "Ga", "Ga", "Ga", "Ga", "Ga", "Ga", "Ga", "Ga", "Ga", "Ga", "Ga", "Ga", "Ga", "Ga", "Ga", "Ga", "Ga", "Ga", "Ga", "Ga", "Ga", "Ga", "Ga", "Ga", "Ga", "Ga", "Ga", "Ga", "Ga", "Ga", "Ga", "Ga", "Ga", "Ga", "Ga", "Ga"], "positions_A": [[-7.856, 14.115, 27.542], [-5.856, 16.103, 29.416], [-5.862, 16.115, 25.106], [-7.848, 16.105, 26.302], [-5.869, 14.116, 26.305], [-7.882, 14.123, 23.053], [-7.844, 18.098, 27.557], [-5.858, 20.087, 29.415], [-5.87, 20.085, 25.103], [-7.845, 20.084, 26.311], [-5.854, 18.096, 26.304], [-7.829, 18.099, 23.15], [-3.859, 10.131, 27.55], [-1.876, 12.121, 29.414], [-1.879, 12.135, 25.117], [-3.866, 12.121, 26.315], [-1.874, 10.131, 26.299], [-3.849, 10.117, 23.177], [-3.873, 14.124, 27.557], [-1.874, 16.102, 29.413], [-1.871, 16.097, 25.119], [-3.866, 16.111, 26.312], [-1.868, 14.115, 26.317], [-3.875, 14.115, 23.275], [-3.863, 18.102, 27.547], [-1.872, 20.089, 29.412], [-1.87, 20.094, 25.124], [-3.865, 20.094, 26.302], [-1.869, 18.096, 26.306], [-3.857, 18.105, 23.163], [-1.848, 5.755, 19.383], [1.962, 3.837, 20.63], [-3.82, 1.789, 19.814], [-0.042, 0.004, 20.39], [0.256, 7.175, 20.124], [-3.94, 9.223, 19.705], [-1.495, 3.325, 20.384], [-5.695, 5.213, 20.144], [-4.164, 6.845, 18.639], [0.424, 4.98, 18.496], [-6.077, 2.968, 18.693], [-1.666, 1.268, 18.536], [-1.755, 8.291, 18.619], [2.324, 6.692, 18.56], [-3.718, 4.167, 18.652], [0.559, 2.475, 18.633], [-0.996, 7.969, 16.235], [2.988, 5.977, 16.235], [-2.988, 3.984, 16.235], [0.996, 1.992, 16.235], [-2.67, 1.335, 16.235], [-6.655, 3.327, 16.235], [-0.678, 5.32, 16.235], [-4.662, 7.312, 16.235], [-2.988, 8.965, 14.79], [0.996, 6.973, 14.79], [-4.981, 4.981, 14.79], [-0.996, 2.988, 14.79], [-4.662, 2.331, 14.79], [-0.678, 0.339, 14.79], [-2.67, 6.316, 14.79], [1.314, 4.324, 14.79], [-3.984, 1.992, 12.415], [0.0, 0.0, 12.415], [-1.992, 5.977, 12.415], [1.992, 3.984, 12.415], [-1.674, 3.327, 12.415], [-5.659, 5.32, 12.415], [0.318, 7.312, 12.415], [-3.666, 9.304, 12.415], [-5.977, 2.988, 10.958], [-1.992, 0.996, 10.958], [-3.984, 6.973, 10.958], [0.0, 4.981, 10.958], [-3.666, 4.324, 10.958], [0.318, 2.331, 10.958], [-1.674, 8.308, 10.958], [2.31, 6.316, 10.958], [-2.988, 3.984, 8.544], [0.996, 1.992, 8.544], [-0.996, 7.969, 8.544], [2.988, 5.977, 8.544], [-0.678, 5.32, 8.544], [-4.662, 7.312, 8.544], [-2.67, 1.335, 8.544], [-6.655, 3.327, 8.544], [-4.981, 4.981, 7.0], [-0.996, 2.988, 7.0], [-2.988, 8.965, 7.0], [0.996, 6.973, 7.0], [-2.67, 6.316, 7.0], [1.314, 4.324, 7.0], [-4.662, 2.331, 7.0], [-0.678, 0.339, 7.0]]}, "structure_after_dft": {"cell_A": [[3.984, 7.969, 0.0], [-7.969, 3.984, 0.0], [0.0, 0.0, 36.416]], "symbols": ["Bi", "I", "Bi", "O", "O", "I", "Bi", "I", "Bi", "O", "O", "I", "Bi", "I", "Bi", "O", "O", "I", "Bi", "I", "Bi", "O", "O", "I", "Bi", "I", "Bi", "O", "O", "I", "Ga", "Ga", "Ga", "Ga", "Ga", "Ga", "Ga", "Ga", "Ga", "Ga", "Ga", "Ga", "Ga", "Ga", "Ga", "Ga", "Ga", "Ga", "Ga", "Ga", "Ga", "Ga", "Ga", "Ga", "Ga", "Ga", "Ga", "Ga", "Ga", "Ga", "Ga", "Ga", "Ga", "Ga", "Ga", "Ga", "Ga", "Ga", "Ga", "Ga", "Ga", "Ga", "Ga", "Ga", "Ga", "Ga", "Ga", "Ga", "Ga", "Ga", "Ga", "Ga", "Ga", "Ga", "Ga", "Ga", "Ga", "Ga", "Ga", "Ga", "Ga", "Ga", "Ga", "Ga"], "positions_A": [[-7.567, 13.898, 27.84], [-5.57, 15.89, 29.684], [-5.574, 15.897, 25.401], [-7.569, 15.892, 26.615], [-5.579, 13.894, 26.618], [-7.564, 13.895, 23.478], [-7.563, 17.884, 27.842], [-5.571, 19.878, 29.689], [-5.58, 19.875, 25.393], [-7.56, 19.877, 26.615], [-5.573, 17.886, 26.617], [-7.537, 17.896, 23.504], [-3.579, 9.918, 27.839], [-1.59, 11.911, 29.689], [-1.583, 11.904, 25.402], [-3.576, 11.903, 26.61], [-1.589, 9.92, 26.608], [-3.571, 9.907, 23.495], [-3.578, 13.901, 27.839], [-1.589, 15.892, 29.685], [-1.586, 15.892, 25.408], [-3.579, 15.894, 26.622], [-1.58, 13.898, 26.615], [-3.586, 13.908, 23.607], [-3.582, 17.888, 27.838], [-1.585, 19.878, 29.687], [-1.59, 19.884, 25.408], [-3.58, 19.881, 26.612], [-1.584, 17.886, 26.615], [-3.593, 17.858, 23.565], [-1.802, 5.986, 19.168], [1.843, 3.866, 20.624], [-3.736, 1.969, 19.234], [-0.252, -0.036, 20.474], [0.529, 7.373, 20.354], [-3.956, 9.12, 19.283], [-1.385, 3.315, 20.416], [-5.648, 5.016, 20.478], [-4.558, 6.734, 18.526], [0.293, 4.784, 18.415], [-6.203, 3.14, 18.564], [-1.554, 1.08, 18.337], [-1.637, 8.401, 18.513], [2.123, 6.534, 18.399], [-3.656, 4.362, 18.541], [0.676, 2.232, 18.579], [-0.996, 7.969, 16.1], [2.988, 5.977, 16.1], [-2.988, 3.984, 16.1], [0.996, 1.992, 16.1], [-2.67, 1.335, 16.1], [-6.655, 3.327, 16.1], [-0.678, 5.32, 16.1], [-4.662, 7.312, 16.1], [-2.988, 8.965, 14.643], [0.996, 6.973, 14.643], [-4.981, 4.981, 14.643], [-0.996, 2.988, 14.643], [-4.662, 2.331, 14.643], [-0.678, 0.339, 14.643], [-2.67, 6.316, 14.643], [1.314, 4.324, 14.643], [-3.984, 1.992, 12.266], [0.0, 0.0, 12.266], [-1.992, 5.977, 12.266], [1.992, 3.984, 12.266], [-1.674, 3.327, 12.266], [-5.659, 5.32, 12.266], [0.318, 7.312, 12.266], [-3.666, 9.304, 12.266], [-5.977, 2.988, 10.799], [-1.992, 0.996, 10.799], [-3.984, 6.973, 10.799], [0.0, 4.981, 10.799], [-3.666, 4.324, 10.799], [0.318, 2.331, 10.799], [-1.674, 8.308, 10.799], [2.31, 6.316, 10.799], [-2.988, 3.984, 8.394], [0.996, 1.992, 8.394], [-0.996, 7.969, 8.394], [2.988, 5.977, 8.394], [-0.678, 5.32, 8.394], [-4.662, 7.312, 8.394], [-2.67, 1.335, 8.394], [-6.655, 3.327, 8.394], [-4.981, 4.981, 6.755], [-0.996, 2.988, 6.755], [-2.988, 8.965, 6.755], [0.996, 6.973, 6.755], [-2.67, 6.316, 6.755], [1.314, 4.324, 6.755], [-4.662, 2.331, 6.755], [-0.678, 0.339, 6.755]]}}], "notes_on_the_results": {"notes": ["in the first cell, the contact's top atoms have rearranged, by up to 1.01 Å over the learned potential's relaxation and DFT's, while the slab's underside was held flat, so the barriers include any change that this makes in the contact", "in the second cell, the contact's top atoms have rearranged, by up to 0.92 Å over the learned potential's relaxation and DFT's, while the slab's underside was held flat, so the barriers include any change that this makes in the contact", "in the slab's own method the sheet's conduction edge lies at −0.21 eV from the Fermi level, so with 0.1 eV of smearing electrons enter that band and hold the Fermi level there; the electron barrier uses HSE06's edge with its spin–orbit shift, which lies at −0.16 eV from that one", "a negative electron barrier means that there is none, and its size is overstated, by up to 0.16 eV, since in the slab's own method, which has no spin–orbit coupling, that band begins to fill so much later"]}, "run_times": ["starting structure from the learned potential PET-MAD, 2 runs (78 to 94 atoms): 69 to 83 s each on 16 vCPUs (AMD EPYC).", "r²SCAN+rVV10 relaxation in our DFT code, 2 runs (78 to 94 atoms): 646 to 4,749 s each on 16 vCPUs (AMD EPYC, Intel Xeon).", "r²SCAN+rVV10 single point in our DFT code, 2 runs (78 to 94 atoms): 94 to 276 s each on 60 vCPUs (AMD EPYC, Intel Xeon).", "r²SCAN+rVV10 single points on the whole and its two parts in our DFT code, 2 runs (78 to 94 atoms): 166 to 341 s each on 16 vCPUs (AMD EPYC).", "single point in r²SCAN+rVV10, in our DFT code, 2 runs (48 to 64 atoms): 93 to 97 s each on 16 vCPUs (AMD EPYC, Intel Xeon).", "HSE06 run on the free sheet of BiOI for its spin–orbit shifts, without the coupling, started from r²SCAN, in our DFT code (6 atoms): 30 s on 16 vCPUs (Intel Xeon).", "HSE06 run on the free sheet of BiOI for its spin–orbit shifts, with the coupling, started from r²SCAN, in our DFT code (6 atoms): 369 s on 16 vCPUs (Intel Xeon)."]}